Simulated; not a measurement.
{"formula": "Tl2Mn2O7", "space_group": "Fd-3m", "property": "lattice thermal conductivity", "of": {"temperature_K": 600}, "method": {"name": "the phonons' Boltzmann equation with three-phonon, four-phonon and isotope scattering but none by spins, and wave-like tunnelling between branches, on forces from r²SCAN+U", "program": "The DFT code, phono3py 4.13 and FourPhonon 1.3, with our own scripts for the force constants", "known_error": "In our test of r²SCAN near 300 K on 7 crystals with such strongly damped phonons, it was typically a factor of 1.4 from the measured value, and mostly too low. None of those was a metal or a magnet, or held hydrogen."}, "notes": ["The crystal is taken as perfectly ordered, and any mixing of its elements on one kind of site, as in a solid solution, would usually lower the conductivity, and greatly if their masses differ widely.", "The conductivity is a mean over directions, for the perfect lattice as it is at 0 K, whether or not that survives to this temperature.", "The force constants were fitted to the forces in 32 randomly displaced supercells, without the long-range forces of Born charges, for which the crystal's gap in r²SCAN+U is too narrow.", "The forces are those of the ferromagnetic state that was calculated, at 0 K. Heat that the spins carry is left out, and so is their scattering of phonons. That scattering would lower the lattice's part, above all where the spins are disordered. In our test at 300 K, MnF₂, MnO and MnTe, and NiO and Fe₂O₃ with a U, came out at 0.7 to 1.4 times their measured conductivities, but Cr₂O₃ at 3.4 times.", "The strongest bonds set the cubic forces' share, which says little of a loosely held atom.", "The carriers' medians are weighted by the heat that each mode carries, and that of the free path needn't be the product of the other two. These medians follow whichever modes still carry the heat, so more scattering can raise them.", "Branches are counted from the lowest at each wavevector.", "The phonons' mesh has 343 wavevectors, and a listed mode's share of the heat is that of all its equivalent wavevectors together. The modes nearest Γ also stand for the longer waves that the mesh misses, so their shares, and those of the lowest frequencies, depend on the mesh. The four-phonon rates are sampled at random, so the lifetime and share of a mode that is scattered mostly that way can be far off.", "Tunnelling between branches is in the conductivity, and is left out of the shares of the heat and of the medians.", "The heat capacity and the diffusivity too are the vibrations' alone.", "Wavevectors q are in the reciprocal axes of the conventional cell.", "The vibrations are calculated without spin–orbit coupling, which can shift them with such heavy atoms.", "The remaining notes are on the crystal's structure and ground state.", "In our tests on oxides, the gap in r²SCAN with a U missed measured ones by 0.5 eV on average, and was about as often too wide as too narrow.", "r²SCAN+U can choose the wrong magnetic order, or give one to a crystal that really has none."], "caution": "Some of these results are doubtful; see the notes after them.", "structure": {"origin_choice": 2, "cell": {"a": 9.92}, "sites": [["Tl", "16c", 0, 0, 0], ["Mn", "16d", 0.5, 0.5, 0.5], ["O", "8a", 0.125, 0.125, 0.125], ["O", "48f", 0.4247, 0.125, 0.125]], "relaxed_in": "r²SCAN+U (U = 1.7 eV on Mn)", "starting_structure": "a calculated one from the Materials Project"}, "values": {"conductivity_W_per_m_K": 2.0, "isotopically_pure_conductivity_W_per_m_K": 2.0, "conductivity_in_100_nm_grains_W_per_m_K": 1.8, "frequency_below_which_heat_is_carried_in_100_nm_grains_cm-1": {"50%": 92, "90%": 475}, "percent_of_heat_by_the_lowest_three_branches_in_100_nm_grains": 24, "lattice_thermal_diffusivity_mm2_per_s": 0.57, "isochoric_heat_capacity_MJ_per_m3_K": 3.47, "heat_carriers": {"median_free_path_nm": 2.6, "median_speed_km_per_s": 2.7, "median_lifetime_ps": 1.6, "percent_of_heat_capacity_that_carries_half_the_heat": 0.88}, "frequency_below_which_heat_is_carried_cm-1": {"50%": 60, "90%": 456}, "percent_of_heat_by_frequency_cm-1": {"0 to 100": 58, "100 to 200": 13, "200 to 300": 7, "300 to 400": 7, "400 to 500": 8, "500 to 600": 3, "over 600": 4}, "percent_of_heat_by_branch": {"1": 11, "2": 15, "3": 3, "4": 2, "5": 1, "6": 21, "7 to 66": 48}, "modes_that_carry_the_most_heat": [{"branch": 6, "at": "q = (2/7, 0, 0)", "equivalent_wavevectors": 6, "frequency_cm-1": 55, "speed_km_per_s": 5.0, "lifetime_ps": 8.9, "percent_of_heat": 9.6}, {"branch": 6, "at": "q = (1/7, 1/7, 1/7)", "equivalent_wavevectors": 8, "frequency_cm-1": 48, "speed_km_per_s": 5.2, "lifetime_ps": 5.6, "percent_of_heat": 9.5}, {"branch": 1, "at": "q = (1/7, 1/7, 1/7)", "equivalent_wavevectors": 8, "frequency_cm-1": 26, "speed_km_per_s": 2.8, "lifetime_ps": 16, "percent_of_heat": 7.8}, {"branch": 2, "at": "q = (1/7, 1/7, 1/7)", "equivalent_wavevectors": 8, "frequency_cm-1": 26, "speed_km_per_s": 2.8, "lifetime_ps": 16, "percent_of_heat": 7.8}, {"branch": 2, "at": "q = (2/7, 2/7, 0)", "equivalent_wavevectors": 12, "frequency_cm-1": 40, "speed_km_per_s": 2.2, "lifetime_ps": 12, "percent_of_heat": 4.3}, {"branch": 7, "at": "q = (3/7, 1/7, 1/7)", "equivalent_wavevectors": 24, "frequency_cm-1": 81, "speed_km_per_s": 3.2, "lifetime_ps": 1.8, "percent_of_heat": 2.3}, {"branch": 1, "at": "q = (2/7, 0, 0)", "equivalent_wavevectors": 6, "frequency_cm-1": 29, "speed_km_per_s": 2.7, "lifetime_ps": 4.7, "percent_of_heat": 1.5}, {"branch": 2, "at": "q = (2/7, 0, 0)", "equivalent_wavevectors": 6, "frequency_cm-1": 29, "speed_km_per_s": 2.7, "lifetime_ps": 4.7, "percent_of_heat": 1.5}], "heat_capacity_weighted_anharmonic_linewidth_percent_of_frequency": 7.0, "cubic_forces_at_classical_thermal_displacements_percent_of_harmonic": 19, "four_phonon_percent_of_heat_carrying_phonons_scattering": 22, "tunnelling_percent_of_conductivity": 42}, "ground_state": {"method": "r²SCAN+U", "program": "dft", "energy_above_hull_meV_per_atom": 0, "magnetic_order": "ferromagnetic"}, "notes_on_the_results": {"notes": ["The conductivity would be 22% higher without four-phonon scattering, and unchanged in the relaxation-time approximation.", "Our own correction for the longest sound waves, which phono3py's mesh samples poorly, gives 9% of the conductivity.", "The grains' walls are taken to scatter every phonon. The conductivity in grains includes 0.84 W/(m K) of tunnelling, which was calculated again with the walls' scattering added to the modes' widths.", "Tunnelling isn't calculated again for the mean values without four-phonon scattering and with one isotope of each element, but is held at 0.84 W/(m K).", "By the fitted force constants, the lowest optical mode at Γ is 40 cm⁻¹, with 100% of its kinetic energy on Tl; and the lowest mode of the waves that double the cell, at L, is 42 cm⁻¹, moving the atoms mostly across the wavevector, with 100% of its kinetic energy on Tl. A mode can be low because its atoms are heavy, so these shares needn't show which atom is held most loosely.", "At 600 K its phonons are strongly damped. Heat then also shifts their frequencies, which is left out, and can change the value by a third or more.", "A separate calculation of its harmonic spectrum, by frozen waves, found no imaginary mode at its own wavevectors.", "The remaining notes are on the crystal's structure and ground state.", "The gap depends on the magnetic order: on the k-points of the final runs in r²SCAN+U, an order with opposed spins at +12.3 meV per Mn has a gap about 0.7 eV wider than the given order's."]}, "run_times": {"this_property": ["Drawing of randomly displaced supercells: 2 s on 4 vCPUs (AMD EPYC).", "r²SCAN+U single point, 36 runs (spin-polarised): from 55 s (66 atoms, 24 k-points) to 6.3 min (110 atoms, 50 k-points) on 16 vCPUs, summing to 71 min.", "phono3py and FourPhonon, phonon Boltzmann transport with three-phonon scattering and randomly sampled four-phonon processes, after a fit of force constants to given forces (22 atoms, 343 three-phonon q-points): 75 s on 16 vCPUs (AMD EPYC).", "Together these used 19 vCPU-hours."]}}